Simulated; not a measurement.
{"formula": "Ra2BrCl3", "space_group": "P-4m2", "property": "spin–orbit splittings at the band edges", "method": {"name": "r²SCAN with spin–orbit coupling", "program": "dft", "known_error": "In our tests on 11 semiconductors with no atom heavier than tellurium, r²SCAN's split-off energies were typically 5% under the measured ones (in Carrier and Wei, arXiv:cond-mat/0403409), while its gaps are usually too narrow, and its spin splittings have had only one test against measurement (Sakano et al., arXiv:1205.3005)."}, "notes": ["The bands, and so the gap, were made self-consistent with spin–orbit coupling, with no atom moved.", "Coordinates of k are in the reciprocal axes of the conventional cell.", "The remaining notes are on the crystal's structure and ground state.", "Nearly all the compounds of Ra from which the hull is built are copies of like elements' compounds, so a missing competing phase is likelier than usual.", "The gap of a halide in r²SCAN+rVV10 is typically 25 to 35% too narrow, by our tests.", "With spin–orbit coupling a gap in r²SCAN+rVV10 is usually too narrow, so it needn't be nearer the real one than the gap without."], "values": {"r²SCAN_gap_without_the_coupling_eV": 5.42, "r²SCAN_gap_with_the_coupling_eV": 5.3, "valence_top_at": "near k = (0.01, 0, 0.5)", "conduction_bottom_at": "Γ", "valence_spin_splitting_meV": 2, "valence_spin_splitting_coefficient_α_eV_Å": 0.08, "conduction_spin_splitting_meV": 0, "conduction_spin_splitting_coefficient_α_eV_Å": "under 0.05"}, "structure": {"cell": {"a": 5.355, "c": 7.575}, "sites": [["Ra", "2g", 0, 0.5, 0.2572], ["Br", "1a", 0, 0, 0], ["Cl", "1b", 0.5, 0.5, 0], ["Cl", "1c", 0.5, 0.5, 0.5], ["Cl", "1d", 0, 0, 0.5]], "relaxed_in": "r²SCAN+rVV10", "starting_structure": "a guess, made by putting other elements into another crystal's structure, with its cell estimated from like compounds, by learned potentials and a fit to DFT's volumes"}, "ground_state": {"method": "r²SCAN+rVV10", "program": "dft", "energy_above_hull_meV_per_atom": 45, "magnetic_order": "none"}, "notes_on_the_results": {"notes": ["Without the coupling, the valence edge at M has three levels within 298 meV. With it, the second pair of levels there lies 87 meV lower than the first, and the third 425 meV lower. The closest fit to one threefold level has a split-off energy of 243 meV. That doesn't count as a value, since without the coupling another level lies only 215 meV beyond them, and may be among those pairs.", "Without the coupling, the conduction edge isn't a threefold level that lies clear of the other bands, so it gets no split-off energy.", "Spins at the valence edge: the band's two branches lie 1.9 meV apart. The edge lies 0.012 Å⁻¹ from Z, where time reversal makes them meet, and under 1 meV higher than the band there. Near Z they part by 2αk, with a linear coefficient α of 0.08 eV Å across [0 0 1] and next to nothing along it. The two branches carry next to no spin.", "Spins at the conduction edge: the band's two branches lie within 1 meV of each other. Near Γ they have no splitting that is linear in k, or one with a coefficient under 0.05 eV Å."]}, "run_times": {"this_property": ["r²SCAN single point, 2 runs (6 atoms): 4 s (36 k-points) and 17 s (245 k-points) on 4 vCPUs (Intel Xeon).", "r²SCAN single point with band energies, 2 runs (6 atoms, 36 k-points): 12 s (bands at 13 k-points) and 23 s (bands at 40 k-points) on 4 vCPUs (Intel Xeon).", "r²SCAN+SOC single point with band energies (6 atoms, 36 k-points, with a search for the band edges over many further k-points): 2.0 min on 16 vCPUs (Intel Xeon).", "Together these used 36 vCPU-minutes."]}}